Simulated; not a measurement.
{"formula": "BaMg2FeH8", "space_group": "P-3m1", "property": "Bader charges", "method": {"name": "r²SCAN, with Bader's analysis of the density", "program": "our DFT code", "known_error": "In our tests on over 100 crystals, our DFT code's and VASP's mean charges of an element differed by 0.01 e in the median, and by about 0.3 e at most, in perchlorates, where our DFT code's match a calculation with all the electrons."}, "notes": ["Sites are numbered by element in the order of the structure's list, and are given only where an element's atoms differ by 0.05 e or more.", "A Bader charge is not an oxidation state: in a salt it's usually smaller, and in an alloy it also counts how the atoms share the space.", "Our own script averages the atoms' charges, and gives any maximum of the density on a bond between two like atoms of a non-metal or metalloid to those atoms.", "The remaining notes are on the crystal's structure and ground state.", "The gap in r²SCAN is typically 20 to 30% too narrow, by our tests."], "values": {"mean_charges_e": {"Ba": 1.48, "Mg": 1.68, "Fe": 0.14, "H": -0.62}, "charges_of_unlike_sites_e": {"H1": -0.77, "H2": -0.57}, "mean_basin_volumes_Å3": {"Ba": 26.0, "Mg": 5.5, "Fe": 11.5, "H": 9.3}}, "structure": {"cell": {"a": 4.533, "c": 6.911}, "sites": [["Ba", "1a", 0, 0, 0], ["Mg", "2d", "1/3", "2/3", 0.389], ["Fe", "1b", 0, 0, 0.5], ["H", "2d", "1/3", "2/3", 0.1125], ["H", "6i", 0.1598, 0.8402, 0.6353]], "relaxed_in": "r²SCAN", "starting_structure": "a calculated one from the Materials Project"}, "ground_state": {"method": "r²SCAN", "program": "our DFT code", "energy_above_hull_meV_per_atom": 0, "magnetic_order": "none"}, "run_times": {"this_property": ["Our DFT code, r²SCAN single point with Bader charges (12 atoms, 384 k-points): 14 s on 4 vCPUs (AMD EPYC)."]}}